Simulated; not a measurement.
{"formula": "Ba2HgS5", "space_group": "Pnma", "property": "Bader charges", "method": {"name": "r²SCAN+rVV10, with Bader's analysis of the density", "program": "our DFT code", "known_error": "In our tests on over 100 crystals, our DFT code's and VASP's mean charges of an element differed by 0.01 e in the median, and by about 0.3 e at most, in perchlorates, where our DFT code's match a calculation with all the electrons."}, "notes": ["Sites are numbered by element in the order of the structure's list, and are given only where an element's atoms differ by 0.05 e or more.", "A Bader charge is not an oxidation state: in a salt it's usually smaller, and in an alloy it also counts how the atoms share the space.", "Our own script averages the atoms' charges, and gives any maximum of the density on a bond between two like atoms of a non-metal or metalloid to those atoms.", "The values leave out spin–orbit coupling.", "The remaining notes are on the crystal's structure and ground state.", "The gap in r²SCAN+rVV10 is typically 20 to 30% too narrow, by our tests."], "values": {"mean_charges_e": {"Ba": 1.48, "Hg": 0.51, "S": -0.69}, "charges_of_unlike_sites_e": {"S1": -0.99, "S2": -1.02, "S3": -0.23, "S4": -0.61}, "mean_basin_volumes_Å3": {"Ba": 25.8, "Hg": 27.2, "S": 28.0}}, "structure": {"cell": {"a": 12.203, "b": 8.611, "c": 8.334}, "sites": [["Ba", "8d", 0.1878, 0.0067, 0.1431], ["Hg", "4c", 0.4915, 0.25, 0.9845], ["S", "4c", 0.1771, 0.25, 0.4448], ["S", "4c", 0.3056, 0.25, 0.9097], ["S", "4c", 0.4725, 0.25, 0.4296], ["S", "8d", 0.068, 0.5499, 0.8024]], "relaxed_in": "r²SCAN+rVV10", "starting_structure": "a measured one from the Crystallography Open Database"}, "ground_state": {"method": "r²SCAN+rVV10", "program": "our DFT code", "energy_above_hull_meV_per_atom": 0, "magnetic_order": "none"}, "run_times": {"this_property": ["Our DFT code, r²SCAN+rVV10 single point with Bader charges (32 atoms, 75 k-points): 27 s on 16 vCPUs (AMD EPYC)."]}}